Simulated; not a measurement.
{"formula": "MnIrSn", "space_group": "F-43m", "property": "relaxed structure and ground state", "method": {"name": "PBE0", "program": "dft", "in_general": "The crystal is relaxed with density functional theory in a plane-wave PAW code, using PBE0, a hybrid functional with a quarter of exact exchange, with spin. DFT starts from a learned potential's guess (PET-MAD or PET-OMat) where that lies near the starting structure, and from the starting structure too where the guess goes far. A few collinear magnetic orders are tried wherever a moment survives, and the relaxation keeps the starting symmetry unless such an order lowers it. All this is at 0 K, for perfectly ordered crystals, without zero-point energy, spin–orbit coupling, a Hubbard U or long-range dispersion forces. Here r²SCAN relaxes each crystal first and searches its magnetic orders. PBE0 then relaxes it again on a coarser k-mesh, and its energy is corrected to the usual mesh by the change that r²SCAN shows between the two. In HSE06, where we tested it, that leaves an error of about 2 meV per atom in an insulator, and up to 20 in a metal. Where both functionals give a crystal no moments and a gap of over 0.15 eV, and r²SCAN shows that the coarser mesh displaces its structure, that is corrected in the same way.", "caveats": ["In a magnetic alloy or element, PBE0 has several states of the d orbitals, and one of lower symmetry may lie below this one. In our tests in HSE06 one did in four of eight such metals, by 0.04 to 0.21 eV per atom. Opposed spins can themselves lower the symmetry and reach such a state, so the difference between the two orders may be off by as much."]}, "notes": ["In a magnetic alloy or element, PBE0 has several states of the d orbitals, and one of lower symmetry may lie below this one. In our tests in HSE06 one did in four of eight such metals, by 0.04 to 0.21 eV per atom. Opposed spins can themselves lower the symmetry and reach such a state, so the difference between the two orders may be off by as much.", "PBE0 began from r²SCAN's result, and ran on a coarser k-mesh. Its energy is corrected to the usual mesh by the change that r²SCAN shows between the two, which in a metal leaves it uncertain by 5 to 20 meV per atom."], "caution": "Some of these results are doubtful; see the notes after them.", "values": {"volume_Å3_per_atom": 19.56, "density_g_per_cm3": 10.35, "formation_energy_eV_per_atom": -0.364, "band_gap_eV": 0.0, "magnetic_order": "antiferromagnetic", "net_spin_moment_μB_per_formula_unit": 0.0, "largest_atomic_spin_moment_μB": 4.19}, "structure": {"cell": {"a": 6.168}, "sites": [["Mn", "4a", 0, 0, 0], ["Ir", "4c", 0.25, 0.25, 0.25], ["Sn", "4b", 0.5, 0.5, 0.5]], "relaxed_in": "PBE0", "starting_structure": "a calculated one from the Open Quantum Materials Database", "before_relaxation": {"space_group": "F-43m", "cell": {"a": 6.149}, "sites": [["Mn", "4a", 0, 0, 0], ["Ir", "4c", 0.25, 0.25, 0.25], ["Sn", "4b", 0.5, 0.5, 0.5]]}}, "notes_on_the_results": {"notes": ["Relaxed MnIrSn: space group F-43m, 3 atoms in the primitive cell, 19.56 Å³ per atom, 10.35 g/cm³", "Neighbours: Mn has 4 Ir at 2.67 Å and 6 Sn at 3.08 Å. Ir has 4 Sn at 2.67 Å and 4 Mn at 2.67 Å. Sn has 4 Ir at 2.67 Å and 6 Mn at 3.08 Å.", "Formation energy: −0.364 eV per atom, from antiferromagnetic δ-Mn (space group Im-3m, not its usual form), fcc Ir (space group Fm-3m) and grey Sn (space group Fd-3m).", "Magnetism: antiferromagnetic, with no net moment. Spins are opposed in half of the Mn–Mn pairs at 4.36 Å and in all at 6.17 Å. The spins form alternating (111) layers, 3.6 Å apart. The moments within atomic spheres, whose radii are about 0.4 of each atom's shortest bond and so grow with it, are Mn ±4.19, Ir ±0.05 μB. r²SCAN searched the magnetic orders from six collinear starts, and its best with opposed spins was then relaxed in PBE0, as were parallel spins. In PBE0 it lies 171 meV per Mn below them, give or take 60 on these k-meshes. In r²SCAN itself, the best order with opposed spins lies 175 meV per Mn below parallel spins.", "This order shifts atoms by up to 0.03 Å, which is averaged out in the structure above.", "r²SCAN had relaxed the crystal to 19.26 Å³ per atom.", "Band gap (PBE0): none, so it is a metal."]}, "run_times": {"this_calculation": ["The learned potential PET-OMat, first guess at the structure, which DFT may not use (3 atoms): 10 s on 4 vCPUs (AMD EPYC).", "r²SCAN single point, 12 runs (spin-polarised): from 3 s (3 atoms, 6×6×6 k-mesh) to 59 s (12 atoms, 128 k-points, light settings) on 4 vCPUs, summing to 3.4 min.", "r²SCAN single point (12 atoms, 128 k-points, spin-polarised, light settings): 16 s on 16 vCPUs (Intel Xeon).", "r²SCAN relaxation (3 atoms, 9×9×9 k-mesh, spin-polarised, 4 steps): 6 s on 4 vCPUs (AMD EPYC).", "r²SCAN relaxation, 2 runs (spin-polarised): 11 s (6 atoms, 392 k-points, 5 steps) and 17 s (3 atoms, 15×15×15 k-mesh, 4 steps) on 16 vCPUs (Intel Xeon).", "PBE0 single point, 4 runs (spin-polarised): from 55 s (3 atoms, 8×8×8 k-mesh) to 3.5 min (6 atoms, 256 k-points) on 16 vCPUs, summing to 9.1 min.", "PBE0 relaxation, 2 runs (spin-polarised): 1.9 min (3 atoms, 8×8×8 k-mesh, 4 steps) and 13 min (6 atoms, 256 k-points, 7 steps) on 16 vCPUs (AMD EPYC).", "Together these used 6.8 vCPU-hours."]}}